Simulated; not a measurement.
{"material": "amorphous Ga₀.₈Si₀.₂O₁.₁₆N₀.₂₉ on monolayer MoTe₂", "family": "amorphous insulators on monolayer channels", "design": {"channel": "MoTe2", "host": "Ga", "guest": "Si", "share": 0.2, "nitrogen": 0.2}, "what": "one periodic stack of amorphous Ga₀.₈Si₀.₂O₁.₁₆N₀.₂₉ and monolayer MoTe₂, with two interfaces", "formula": "Ga56Mo12H8N22O83Si14Te24", "method": "A stack is periodic, with one perfect trigonal prismatic sheet of 12 formula units between the two faces of a film of the insulator. The film was melted and quenched alone by the learned potential PET-MAD, with every mass set to 25 u, and four hydrogens on each face, which extra anions balance (two H₂O in an oxide). Restraints kept it within 21 Å, the anions apart, and each hydrogen on an anion near its face. That potential, with D3's dispersion, laid the sheet on the film and set the stack's height. Then r²SCAN+rVV10 relaxed its atoms for up to about eight steps at Γ, and r²SCAN at one other k-point lined up the sheet and the film's middle by the potentials at their atoms. The insulator's edges are medians over 6 cells of the glass alone, which PET-MAD quenched and r²SCAN relaxed. They are from PBE0 with 1/ε∞ of exact exchange, in one snapshot of PET-MAD's zero-point and 300 K vibrations. The sheet is cut from the 2H crystal, as r²SCAN+rVV10 relaxes that. Its edges are the free sheet's in HSE06, each moved as spin–orbit coupling moves r²SCAN's. The code is our DFT code, but for the crystal, the spin–orbit shifts and the glass's ε∞, which are VASP's.", "check_against_measurements": {"summary": "This method failed its check, against 20 barriers for holes by photoemission on MoS₂ and WS₂ of one or more layers. A change of insulator was 1.31 eV off (root mean square), where 0.5 was allowed and predicting no change gives 1.28. The values were 1.0 eV off, and the worst, one each of TiO₂ and ZnO, 2.5 eV. Three changes of channel on silica were 0.95 eV off, against 0.57. Six conduction edges by internal photoemission were from 0.4 eV too low to 1.4 eV too high. These figures are from before hydrogen was tethered to the anions in the melt. The channel's gap, which the barrier for electrons subtracts, is unchecked, as are the density, the permittivity and the bonds.", "properties": {}}, "caveats": ["The barriers rest on the dipoles of the film's faces, which the potential and the assumed amount of hydrogen set, and the standard errors leave that out. The potential feels no long-range field, and nothing keeps a film unpolarised. So a stack's barriers are for the film's middle, between faces whose own can differ by 2 eV. An insulator that is grown on a sheet may meet it quite differently, and its screening of the sheet's gap isn't included.", "A stack has a gap if r²SCAN gives it over 0.3 eV at its one k-point. The others are averaged in, and the mean is unsound if they are the majority.", "By our own rule, a cell is partly crystallised if its cations' strongest Bragg peak is over half a perfect crystal's. Glassy ones have 0.15 to 0.4 of it, and some lie between.", "The hybrid's gaps of these glasses can miss those of real films by about 2 eV either way. Silica's is 9.9 eV against a measured 8.9 (Afanas'ev and Stesmans, 2000).", "The quick quench leaves defects in some films, such as molecules of water, or silicon with under four anions."], "this_stack": {"electron_barrier_ev": 0.031, "hole_barrier_ev": 2.948, "r2scan_gap_at_one_k_point_ev": 1.376}, "mean_of_all_stacks": {"electron_barrier_ev": -0.237, "hole_barrier_ev": 3.215, "percent_with_a_gap": 93.75}, "partly_crystallised": false, "strongest_bragg_peak_of_the_cations": 0.117, "closest_pair_across_without_hydrogen": {"atoms": "Te–O", "angstrom": 2.99}, "hydrogens_on_no_anion": 0, "oxygens_with_two_or_more_hydrogens": 0, "silicons_with_under_four_anions": 0, "quench_ps": 15.3, "structure_from_learned_potential": {"lattice_angstrom": [[12.271, 0.0, 0.0], [-6.135, 10.627, 0.0], [0.0, 0.0, 25.74]], "sites_fractional": [["Mo", 0.1577, 0.6569, 0.0595], ["Te", 0.8227, 0.325, 0.9901], ["Te", 0.8261, 0.3247, 0.1295], ["Mo", 0.3267, 0.9925, 0.0614], ["Te", 0.9897, 0.6572, 0.9908], ["Te", 0.9932, 0.6562, 0.1303], ["Mo", 0.1572, 0.1596, 0.0616], ["Te", 0.8207, 0.8234, 0.9925], ["Te", 0.8242, 0.8261, 0.1319], ["Mo", 0.3242, 0.4909, 0.0606], ["Te", 0.9909, 0.1556, 0.9902], ["Te", 0.9907, 0.1598, 0.1311], ["Mo", 0.4917, 0.8256, 0.0606], ["Te", 0.1585, 0.4903, 0.9898], ["Te", 0.155, 0.4886, 0.1288], ["Mo", 0.4904, 0.325, 0.062], ["Te", 0.1556, 0.9901, 0.9936], ["Te", 0.1571, 0.9893, 0.1294], ["Mo", 0.6553, 0.66, 0.0626], ["Te", 0.3246, 0.324, 0.9913], ["Te", 0.3236, 0.3255, 0.1317], ["Mo", 0.8243, 0.9922, 0.0614], ["Te", 0.4909, 0.6585, 0.991], ["Te", 0.4873, 0.6586, 0.1318], ["Mo", 0.6573, 0.1582, 0.0606], ["Te", 0.3251, 0.8264, 0.9909], ["Te", 0.3236, 0.8223, 0.1298], ["Mo", 0.8241, 0.4918, 0.0608], ["Te", 0.4907, 0.1595, 0.9912], ["Te", 0.492, 0.158, 0.1317], ["Mo", 0.9873, 0.8212, 0.0615], ["Te", 0.6557, 0.4945, 0.9929], ["Te", 0.6583, 0.4938, 0.1309], ["Mo", 0.99, 0.3227, 0.0589], ["Te", 0.6587, 0.9923, 0.9907], ["Te", 0.6574, 0.992, 0.131], ["Ga", 0.2513, 0.1992, 0.399], ["O", 0.9606, 0.4898, 0.6489], ["Ga", 0.9057, 0.0603, 0.6687], ["O", 0.1556, 0.3026, 0.6649], ["Ga", 0.1546, 0.7744, 0.5547], ["O", 0.3099, 0.7826, 0.7958], ["Ga", 0.7501, 0.213, 0.6871], ["O", 0.2609, 0.7737, 0.4104], ["O", 0.8748, 0.3754, 0.376], ["O", 0.8557, 0.3159, 0.744], ["O", 0.6493, 0.0841, 0.6381], ["O", 0.8954, 0.6339, 0.5096], ["Si", 0.4867, 0.2539, 0.3309], ["O", 0.8281, 0.1104, 0.7926], ["O", 0.6578, 0.583, 0.5383], ["N", 0.0877, 0.8524, 0.7865], ["Ga", 0.0957, 0.1522, 0.781], ["Ga", 0.7866, 0.7801, 0.8617], ["Ga", 0.7284, 0.6528, 0.6707], ["O", 0.2288, 0.3295, 0.4002], ["N", 0.3069, 0.6268, 0.6166], ["O", 0.6547, 0.8113, 0.374], ["O", 0.432, 0.0066, 0.4393], ["O", 0.7375, 0.7065, 0.4467], ["N", 0.4801, 0.8592, 0.6758], ["Ga", 0.5514, 0.3666, 0.8387], ["N", 0.0198, 0.8356, 0.4202], ["O", 0.5968, 0.6907, 0.6606], ["O", 0.1663, 0.0174, 0.6632], ["Ga", 0.7508, 0.4362, 0.7308], ["N", 0.1311, 0.8024, 0.314], ["O", 0.6104, 0.8827, 0.5803], ["O", 0.6727, 0.1747, 0.4528], ["Ga", 0.5447, 0.1604, 0.7909], ["Ga", 0.1104, 0.7626, 0.3853], ["O", 0.5037, 0.2326, 0.4799], ["O", 0.8948, 0.2069, 0.665], ["Ga", 0.2721, 0.6276, 0.3897], ["Ga", 0.4728, 0.4277, 0.7289], ["Ga", 0.0736, 0.8354, 0.6629], ["Ga", 0.7683, 0.4481, 0.3674], ["O", 0.4868, 0.8747, 0.8728], ["N", 0.4244, 0.3928, 0.4848], ["Si", 0.9142, 0.2669, 0.7887], ["Ga", 0.535, 0.277, 0.6391], ["Ga", 0.7562, 0.5598, 0.2571], ["Ga", 0.1107, 0.0238, 0.5904], ["Si", 0.3919, 0.024, 0.5789], ["O", 0.0412, 0.9931, 0.5216], ["O", 0.5032, 0.0569, 0.536], ["N", 0.1673, 0.7558, 0.6929], ["Ga", 0.0431, 0.581, 0.7065], ["O", 0.2252, 0.4357, 0.5118], ["N", 0.642, 0.279, 0.3395], ["N", 0.6516, 0.6374, 0.2774], ["O", 0.4467, 0.0943, 0.6349], ["O", 0.247, 0.1165, 0.4588], ["O", 0.3165, 0.9008, 0.2429], ["O", 0.3894, 0.6008, 0.4205], ["O", 0.7256, 0.9313, 0.2748], ["O", 0.7921, 0.5937, 0.6173], ["Si", 0.982, 0.9317, 0.3842], ["Ga", 0.5634, 0.8579, 0.5128], ["N", 0.0542, 0.3816, 0.5799], ["N", 0.7261, 0.4728, 0.4358], ["Ga", 0.5653, 0.6693, 0.4135], ["O", 0.7597, 0.1672, 0.2607], ["Ga", 0.7135, 0.2805, 0.2725], ["N", 0.7788, 0.3501, 0.5553], ["Ga", 0.963, 0.7543, 0.2948], ["Si", 0.334, 0.8663, 0.4603], ["Ga", 0.0315, 0.3706, 0.6503], ["O", 0.7125, 0.955, 0.4792], ["N", 0.9135, 0.8718, 0.3236], ["N", 0.4097, 0.2852, 0.6805], ["Ga", 0.8997, 0.299, 0.5385], ["O", 0.6721, 0.3485, 0.791], ["O", 0.3124, 0.8737, 0.5934], ["Ga", 0.1052, 0.2779, 0.5437], ["O", 0.2453, 0.2361, 0.7512], ["Si", 0.9883, 0.4685, 0.4179], ["O", 0.1495, 0.0375, 0.2574], ["O", 0.9545, 0.0194, 0.6081], ["O", 0.212, 0.9778, 0.8685], ["O", 0.4251, 0.6545, 0.8295], ["O", 0.6052, 0.119, 0.7348], ["O", 0.405, 0.811, 0.4928], ["O", 0.8317, 0.5867, 0.3253], ["O", 0.4101, 0.5479, 0.2902], ["N", 0.4327, 0.2067, 0.8141], ["O", 0.4909, 0.3082, 0.5744], ["Ga", 0.9291, 0.7466, 0.7589], ["O", 0.4096, 0.464, 0.6049], ["Ga", 0.8844, 0.7192, 0.5679], ["O", 0.6512, 0.5167, 0.7168], ["Ga", 0.8036, 0.4479, 0.498], ["O", 0.667, 0.3827, 0.8888], ["O", 0.8959, 0.6995, 0.2317], ["O", 0.9089, 0.9803, 0.419], ["Si", 0.6193, 0.9413, 0.636], ["O", 0.7233, 0.9366, 0.6775], ["O", 0.1411, 0.6354, 0.5303], ["N", 0.4967, 0.3747, 0.2927], ["O", 0.3712, 0.4983, 0.7132], ["Si", 0.5355, 0.6183, 0.8156], ["Ga", 0.026, 0.0467, 0.2961], ["Si", 0.7938, 0.076, 0.2962], ["O", 0.9014, 0.3292, 0.8431], ["N", 0.0524, 0.8265, 0.5896], ["Ga", 0.8917, 0.0071, 0.532], ["O", 0.8235, 0.7957, 0.7885], ["O", 0.5601, 0.8841, 0.7823], ["O", 0.1678, 0.3595, 0.261], ["O", 0.7343, 0.4086, 0.2339], ["Ga", 0.8112, 0.4445, 0.6153], ["O", 0.2231, 0.6228, 0.2255], ["O", 0.8054, 0.8165, 0.5413], ["O", 0.5508, 0.5353, 0.3729], ["O", 0.5895, 0.6869, 0.7612], ["Si", 0.4338, 0.7901, 0.8181], ["O", 0.1243, 0.4909, 0.4071], ["O", 0.1171, 0.0587, 0.361], ["Ga", 0.5441, 0.3839, 0.4404], ["Si", 0.6914, 0.7079, 0.5064], ["Ga", 0.7551, 0.9726, 0.4105], ["Si", 0.0701, 0.9229, 0.8421], ["N", 0.7573, 0.0832, 0.3601], ["Ga", 0.4223, 0.5923, 0.6457], ["N", 0.6986, 0.3361, 0.6685], ["O", 0.4889, 0.4647, 0.8038], ["Ga", 0.232, 0.7417, 0.2699], ["Ga", 0.3555, 0.2168, 0.517], ["Ga", 0.5884, 0.8036, 0.7186], ["Ga", 0.1254, 0.9545, 0.4747], ["Ga", 0.8658, 0.6629, 0.4415], ["Ga", 0.3091, 0.4378, 0.4532], ["Ga", 0.3074, 0.7592, 0.6489], ["Ga", 0.2568, 0.5268, 0.2713], ["O", 0.9021, 0.7735, 0.6893], ["O", 0.0622, 0.2924, 0.7797], ["O", 0.9476, 0.1331, 0.2867], ["O", 0.2125, 0.2158, 0.5722], ["O", 0.9866, 0.604, 0.41], ["Ga", 0.5009, 0.4565, 0.5503], ["O", 0.5615, 0.7067, 0.4924], ["O", 0.1163, 0.478, 0.71], ["O", 0.908, 0.5797, 0.746], ["N", 0.0319, 0.0381, 0.8334], ["Ga", 0.225, 0.8477, 0.7598], ["O", 0.2172, 0.8716, 0.491], ["O", 0.3885, 0.1172, 0.3102], ["Ga", 0.7495, 0.3154, 0.8545], ["O", 0.3476, 0.0124, 0.7338], ["Ga", 0.8766, 0.9722, 0.7957], ["Ga", 0.4783, 0.0126, 0.6919], ["Ga", 0.6767, 0.0083, 0.8313], ["O", 0.2932, 0.0643, 0.557], ["Si", 0.5351, 0.1208, 0.477], ["O", 0.6285, 0.6449, 0.8645], ["O", 0.964, 0.0428, 0.7317], ["Ga", 0.732, 0.8066, 0.3107], ["Ga", 0.2568, 0.974, 0.2856], ["Ga", 0.2942, 0.3077, 0.6334], ["Ga", 0.1951, 0.5389, 0.5612], ["Ga", 0.2896, 0.1283, 0.7129], ["O", 0.265, 0.6489, 0.3213], ["Ga", 0.1979, 0.3878, 0.7278], ["N", 0.9482, 0.8169, 0.8829], ["O", 0.6365, 0.1337, 0.8456], ["O", 0.9312, 0.4118, 0.474], ["O", 0.434, 0.2702, 0.3871], ["N", 0.9413, 0.1732, 0.5173], ["Si", 0.5134, 0.5181, 0.3111], ["O", 0.7547, 0.9182, 0.8521], ["Ga", 0.7255, 0.2033, 0.3852], ["H", 0.4654, 0.3494, 0.2557], ["H", 0.079, 0.3169, 0.2684], ["H", 0.1419, 0.0305, 0.2196], ["H", 0.6174, 0.6537, 0.2438], ["H", 0.2208, 0.018, 0.9017], ["H", 0.4441, 0.9187, 0.8839], ["H", 0.3545, 0.1421, 0.8335], ["H", 0.9522, 0.74, 0.8946]]}, "structure_after_r2scan": {"lattice_angstrom": [[12.271, 0.0, 0.0], [-6.135, 10.627, 0.0], [0.0, 0.0, 25.74]], "sites_fractional": [["Mo", 0.1073, 0.6325, 0.0575], ["Te", 0.7746, 0.2867, 0.986], ["Te", 0.7752, 0.2871, 0.1306], ["Mo", 0.2904, 0.9548, 0.0598], ["Te", 0.9392, 0.6191, 0.9863], ["Te", 0.9424, 0.6162, 0.1308], ["Mo", 0.1074, 0.1367, 0.0605], ["Te", 0.7725, 0.7864, 0.9885], ["Te", 0.7751, 0.7878, 0.133], ["Mo", 0.2896, 0.4537, 0.0599], ["Te", 0.9416, 0.1187, 0.9862], ["Te", 0.9404, 0.1216, 0.1331], ["Mo", 0.4265, 0.7722, 0.0596], ["Te", 0.1092, 0.452, 0.9943], ["Te", 0.1063, 0.4522, 0.1231], ["Mo", 0.4259, 0.2725, 0.0603], ["Te", 0.1074, 0.9547, 0.9976], ["Te", 0.1074, 0.9532, 0.1233], ["Mo", 0.6062, 0.6359, 0.0607], ["Te", 0.2745, 0.2868, 0.9873], ["Te", 0.2747, 0.2878, 0.1334], ["Mo", 0.7901, 0.9547, 0.0602], ["Te", 0.4414, 0.6206, 0.987], ["Te", 0.4395, 0.6212, 0.1334], ["Mo", 0.6075, 0.1351, 0.0589], ["Te", 0.2758, 0.7887, 0.9864], ["Te", 0.2716, 0.7845, 0.1308], ["Mo", 0.787, 0.4529, 0.0583], ["Te", 0.4407, 0.1218, 0.9868], ["Te", 0.4422, 0.1202, 0.1329], ["Mo", 0.9253, 0.7703, 0.06], ["Te", 0.6045, 0.4553, 0.9962], ["Te", 0.6084, 0.4553, 0.1239], ["Mo", 0.9269, 0.2712, 0.0584], ["Te", 0.6092, 0.9541, 0.9961], ["Te", 0.6075, 0.9543, 0.124], ["Ga", 0.2625, 0.2071, 0.3987], ["O", 0.9712, 0.4975, 0.6485], ["Ga", 0.9142, 0.0678, 0.6688], ["O", 0.1647, 0.3109, 0.6641], ["Ga", 0.1651, 0.7842, 0.5554], ["O", 0.3184, 0.7885, 0.7941], ["Ga", 0.7583, 0.2201, 0.6867], ["O", 0.2719, 0.782, 0.4112], ["O", 0.885, 0.3841, 0.3762], ["O", 0.8629, 0.3232, 0.7438], ["O", 0.6611, 0.0935, 0.6365], ["O", 0.9078, 0.6441, 0.5098], ["Si", 0.4967, 0.2613, 0.3308], ["O", 0.8348, 0.1177, 0.7935], ["O", 0.6689, 0.5896, 0.5375], ["N", 0.0957, 0.8592, 0.7868], ["Ga", 0.101, 0.1598, 0.7816], ["Ga", 0.7917, 0.7855, 0.8626], ["Ga", 0.738, 0.6604, 0.6714], ["O", 0.2383, 0.3361, 0.4025], ["N", 0.3165, 0.6346, 0.6171], ["O", 0.6674, 0.8205, 0.375], ["O", 0.4424, 0.0152, 0.4397], ["O", 0.7512, 0.7154, 0.4466], ["N", 0.4903, 0.8685, 0.6756], ["Ga", 0.5585, 0.3738, 0.8383], ["N", 0.0338, 0.8459, 0.4198], ["O", 0.6065, 0.6975, 0.6604], ["O", 0.1759, 0.0254, 0.6637], ["Ga", 0.7607, 0.442, 0.7316], ["N", 0.1436, 0.8096, 0.3136], ["O", 0.6197, 0.8889, 0.5806], ["O", 0.6831, 0.1833, 0.4528], ["Ga", 0.5571, 0.1709, 0.7915], ["Ga", 0.1225, 0.7713, 0.3849], ["O", 0.5141, 0.241, 0.4803], ["O", 0.9039, 0.2146, 0.6649], ["Ga", 0.2842, 0.6363, 0.3898], ["Ga", 0.4823, 0.4358, 0.7287], ["Ga", 0.0827, 0.8437, 0.6638], ["Ga", 0.7776, 0.456, 0.3674], ["O", 0.4974, 0.8829, 0.8707], ["N", 0.4354, 0.4005, 0.4855], ["Si", 0.9202, 0.274, 0.7893], ["Ga", 0.5447, 0.2846, 0.6399], ["Ga", 0.7674, 0.5715, 0.258], ["Ga", 0.1206, 0.0313, 0.591], ["Si", 0.4028, 0.0327, 0.5794], ["O", 0.0521, 0.0009, 0.5219], ["O", 0.5137, 0.0655, 0.5363], ["N", 0.1758, 0.7629, 0.6926], ["Ga", 0.0524, 0.5879, 0.7066], ["O", 0.237, 0.4451, 0.5125], ["N", 0.6522, 0.2865, 0.3396], ["N", 0.6614, 0.6467, 0.2785], ["O", 0.4573, 0.102, 0.6354], ["O", 0.2575, 0.1246, 0.459], ["O", 0.3325, 0.9043, 0.244], ["O", 0.401, 0.6088, 0.4208], ["O", 0.7371, 0.9407, 0.2757], ["O", 0.8019, 0.6019, 0.6176], ["Si", 0.9954, 0.9422, 0.3838], ["Ga", 0.5763, 0.8664, 0.5128], ["N", 0.0643, 0.3892, 0.5798], ["N", 0.737, 0.4808, 0.4361], ["Ga", 0.5769, 0.6779, 0.4137], ["O", 0.7739, 0.1789, 0.2627], ["Ga", 0.7263, 0.2917, 0.272], ["N", 0.7901, 0.359, 0.5554], ["Ga", 0.9764, 0.7646, 0.2952], ["Si", 0.3452, 0.8747, 0.4609], ["Ga", 0.0409, 0.3776, 0.6503], ["O", 0.7265, 0.9636, 0.48], ["N", 0.9258, 0.8812, 0.3238], ["N", 0.4184, 0.2924, 0.6809], ["Ga", 0.9104, 0.3075, 0.5378], ["O", 0.6806, 0.3565, 0.7917], ["O", 0.3228, 0.8825, 0.5938], ["Ga", 0.1163, 0.2864, 0.5438], ["O", 0.2499, 0.2435, 0.7506], ["Si", 0.9989, 0.4767, 0.4177], ["O", 0.1571, 0.0359, 0.2545], ["O", 0.9642, 0.0275, 0.6082], ["O", 0.2171, 0.9818, 0.8706], ["O", 0.4314, 0.6601, 0.8277], ["O", 0.6133, 0.1271, 0.7343], ["O", 0.4179, 0.8202, 0.4928], ["O", 0.8425, 0.5964, 0.3264], ["O", 0.4205, 0.5556, 0.2919], ["N", 0.4397, 0.2142, 0.8115], ["O", 0.5023, 0.3169, 0.575], ["Ga", 0.9363, 0.7526, 0.76], ["O", 0.4188, 0.4718, 0.6047], ["Ga", 0.8951, 0.7276, 0.5685], ["O", 0.66, 0.5226, 0.7163], ["Ga", 0.8152, 0.4576, 0.4982], ["O", 0.6713, 0.3905, 0.8892], ["O", 0.9067, 0.7113, 0.2327], ["O", 0.9229, 0.9904, 0.4193], ["Si", 0.6288, 0.9503, 0.6358], ["O", 0.7322, 0.9449, 0.6775], ["O", 0.1517, 0.6447, 0.5315], ["N", 0.5073, 0.3831, 0.2934], ["O", 0.3791, 0.5041, 0.7125], ["Si", 0.5424, 0.6246, 0.8147], ["Ga", 0.0393, 0.0535, 0.2942], ["Si", 0.8064, 0.0852, 0.297], ["O", 0.9079, 0.3378, 0.8433], ["N", 0.0628, 0.8355, 0.5904], ["Ga", 0.9034, 0.0153, 0.5318], ["O", 0.8296, 0.8009, 0.7884], ["O", 0.569, 0.8908, 0.7815], ["O", 0.1817, 0.3609, 0.2702], ["O", 0.7449, 0.4209, 0.2352], ["Ga", 0.821, 0.4525, 0.6155], ["O", 0.2203, 0.616, 0.2272], ["O", 0.8163, 0.824, 0.5417], ["O", 0.5626, 0.5427, 0.3742], ["O", 0.5972, 0.693, 0.7601], ["Si", 0.4421, 0.7966, 0.8169], ["O", 0.1354, 0.5003, 0.4069], ["O", 0.1303, 0.0685, 0.3601], ["Ga", 0.5553, 0.3923, 0.4407], ["Si", 0.704, 0.7157, 0.5061], ["Ga", 0.7689, 0.9822, 0.4111], ["Si", 0.0772, 0.9288, 0.8428], ["N", 0.7698, 0.0923, 0.3611], ["Ga", 0.432, 0.5997, 0.6461], ["N", 0.7084, 0.3442, 0.6686], ["O", 0.4953, 0.471, 0.8029], ["Ga", 0.2426, 0.7446, 0.2692], ["Ga", 0.3655, 0.2247, 0.5171], ["Ga", 0.5981, 0.8126, 0.7187], ["Ga", 0.1363, 0.9628, 0.4748], ["Ga", 0.8787, 0.6717, 0.4412], ["Ga", 0.3214, 0.4468, 0.4541], ["Ga", 0.3165, 0.7673, 0.6492], ["Ga", 0.265, 0.5296, 0.273], ["O", 0.9115, 0.7807, 0.6899], ["O", 0.0678, 0.2989, 0.7797], ["O", 0.9593, 0.1393, 0.2878], ["O", 0.2228, 0.2237, 0.5722], ["O", 0.9981, 0.613, 0.4103], ["Ga", 0.5121, 0.4645, 0.5509], ["O", 0.5744, 0.7153, 0.492], ["O", 0.1261, 0.4853, 0.71], ["O", 0.9172, 0.5867, 0.7458], ["N", 0.0388, 0.0432, 0.8329], ["Ga", 0.2322, 0.8538, 0.7597], ["O", 0.2295, 0.881, 0.4918], ["O", 0.3963, 0.1257, 0.3094], ["Ga", 0.7561, 0.3212, 0.8583], ["O", 0.3537, 0.0181, 0.7336], ["Ga", 0.8827, 0.977, 0.7959], ["Ga", 0.4845, 0.0187, 0.693], ["Ga", 0.6835, 0.0144, 0.8323], ["O", 0.3041, 0.0732, 0.5576], ["Si", 0.5457, 0.1295, 0.4773], ["O", 0.6341, 0.6498, 0.8636], ["O", 0.9705, 0.05, 0.732], ["Ga", 0.7441, 0.8162, 0.3111], ["Ga", 0.2697, 0.9794, 0.2838], ["Ga", 0.3041, 0.3156, 0.6336], ["Ga", 0.2054, 0.5471, 0.5616], ["Ga", 0.2987, 0.137, 0.7141], ["O", 0.2806, 0.6592, 0.3217], ["Ga", 0.2061, 0.3934, 0.7278], ["N", 0.9531, 0.8206, 0.8814], ["O", 0.6447, 0.1409, 0.8459], ["O", 0.9424, 0.4207, 0.4741], ["O", 0.4451, 0.278, 0.3873], ["N", 0.9522, 0.1815, 0.5171], ["Si", 0.5243, 0.5263, 0.3122], ["O", 0.7605, 0.9232, 0.8517], ["Ga", 0.7349, 0.2112, 0.3848], ["H", 0.4775, 0.3598, 0.2561], ["H", 0.091, 0.3185, 0.2709], ["H", 0.1386, 0.016, 0.2173], ["H", 0.6263, 0.6626, 0.245], ["H", 0.2228, 0.0147, 0.9052], ["H", 0.4496, 0.9143, 0.8888], ["H", 0.3651, 0.1505, 0.8328], ["H", 0.9589, 0.7476, 0.8969]]}, "definitions": "The barrier for holes is the channel's valence edge less the insulator's, and that for electrons is the insulator's conduction edge less the channel's. By our own rule, the glass's valence edge passes over one filled level for every 20 anions, which in oxides usually puts it 0.2 to 0.7 eV under the highest, and with nitrogen can put it further. Its conduction edge passes over up to as many empty levels that are spread over fewer than ten atoms.", "run_times": ["r²SCAN and HSE06 on the channel in our DFT code, 2 runs (3 to 12 atoms): 17 to 235 s each on 16 vCPUs (AMD EPYC, Intel Xeon).", "melt, quench and vibrations of the glass with PET-MAD, 6 runs (125 atoms): 1,916 to 2,799 s each on 4 vCPUs (AMD EPYC).", "r²SCAN relaxation of the glass in our DFT code, 6 runs (125 atoms): 270 to 774 s each on 16 vCPUs (AMD EPYC, Intel Xeon).", "levels of the glass in our DFT code, once with HSE06 and twice with dielectric-dependent PBE0, 6 runs (125 atoms): 382 to 780 s each on 16 vCPUs (AMD EPYC).", "melt and quench of the film with PET-MAD, 16 runs (183 atoms): 1,636 to 3,829 s each on 4 vCPUs (AMD EPYC, Intel Xeon).", "relaxation of the sheet on the film with PET-MAD and D3, 16 runs (219 atoms): 461 to 968 s each on 4 vCPUs (AMD EPYC, Intel Xeon).", "r²SCAN+rVV10 relaxation of the stack in our DFT code, 16 runs (219 atoms): 124 to 299 s each on 16 vCPUs (AMD EPYC, Intel Xeon)."]}